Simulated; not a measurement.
{"formula": "CrPt9Sb2", "space_group": "P4/mmm", "property": "relaxed structure and formation energy", "method": {"name": "r²SCAN", "program": "our DFT code", "known_error": "On magnetic metals in our tests, it missed measured formation enthalpies by 0.08 eV per atom and volumes by 2% on average. Its competing phases and elements may have used any of our builds. Put on one zero, their energies agreed within 0.13 meV per atom in nine of ten, but about one magnetic run in fifty ended in another state."}, "notes": ["A learned potential took the relaxation's first steps, and DFT finished it. No distortion of lower symmetry was looked for, except any that an order of spins or orbitals brings, so the crystal may be unstable against one.", "The values with spin–orbit coupling rest on a further run, with no atom moved and the spins started along c. All the others leave it out. In our tests on six compounds, our DFT code and VASP differed by 0.01 eV per atom on average in the coupling's effect on the formation energy.", "The hull is built from a list of measured and predicted phases of these elements, in the same method. Most of those were relaxed by a learned potential and then loosely by DFT, which in a few left the potential's cell as it was.", "In our tests the cohesive energies of 22 transition metals missed by 0.4 eV per atom on average, and a compound carries its elements' errors in proportion.", "The states at the Fermi level are averaged over about 0.1 eV.", "A label such as Pt1 counts that element's sites, in the structure's order.", "Our list of phases has no other structure of this formula, so none was compared.", "r²SCAN puts the magnetic metals Cr, Fe and Co too low in energy beside many of their compounds, so one that has been made can seem unstable, most of all where that element is among its competing phases. In our tests, the formation energies of CoSb, Co₂P, Zr₂Co, HfCo₂, FeGe, FeSi and Cr₃Si lay about 0.1 to 0.2 eV per atom above measured ones, but those of Pt's alloys with Cr or Fe (CrPt₃, FePt, FePt₃ and Fe₃Pt) lay about as far below.", "r²SCAN can give a metal moments that are too large, or that the real one lacks, and can choose the wrong order."], "caution": "Some of these results are doubtful; see the notes after them.", "structure": {"cell": {"a": 3.981, "c": 12.174}, "sites": [["Cr", "1a", 0, 0, 0], ["Pt", "1c", 0.5, 0.5, 0], ["Pt", "2e", 0, 0.5, 0.5], ["Pt", "2h", 0.5, 0.5, 0.3362], ["Pt", "4i", 0, 0.5, 0.1599], ["Sb", "2g", 0, 0, 0.3195]], "relaxed_in": "r²SCAN", "before_relaxation": {"source": "a calculated one from the Alexandria database", "space_group": "P4/mmm", "cell": {"a": 4.009, "c": 12.268}, "sites": [["Cr", "1a", 0, 0, 0], ["Pt", "1c", 0.5, 0.5, 0], ["Pt", "2e", 0, 0.5, 0.5], ["Pt", "2h", 0.5, 0.5, 0.3351], ["Pt", "4i", 0, 0.5, 0.1586], ["Sb", "2g", 0, 0, 0.3204]]}}, "values": {"formation_energy_eV_per_atom": -0.215, "energy_above_hull_meV_per_atom": 77, "cohesive_energy_eV_per_atom": 5.19, "band_gap_eV": 0.0, "states_at_fermi_level_per_eV_per_atom": 0.49, "unenhanced_sommerfeld_coefficient_mJ_per_K2_per_mol_of_atoms": 1.15, "density_g_per_cm3": 17.65, "volume_Å3_per_atom": 16.08, "magnetic_order": "antiferromagnetic", "kind_of_order_is_decided_in_this_method": false, "net_moment_μB_per_formula_unit": 0.0, "formation_energy_with_spin_orbit_eV_per_atom": -0.179, "band_gap_with_spin_orbit_eV": 0.0, "states_at_fermi_level_with_spin_orbit_per_eV_per_atom": 0.55, "dimensions_of_bonding": 3, "is_polar": false, "nearest_neighbours_Å": {"Cr–Pt": 2.78, "Pt–Pt": 2.78, "Pt–Sb": 2.78}, "neighbours": {"Cr": "12 Pt (8 at 2.78 and 4 at 2.82 Å) [cuboctahedron]", "Pt1": "8 Pt at 2.78 Å and 4 Cr at 2.82 Å [cuboctahedron]", "Pt2": "8 Pt at 2.82 Å and 4 Sb at 2.96 Å [cuboctahedron]", "Pt3": "8 Pt (4 at 2.82 and 4 at 2.93 Å) and 4 Sb at 2.82 Å [cuboctahedron]", "Pt4": "2 Sb at 2.78 Å, 2 Cr at 2.78 Å and 8 Pt (2 at 2.78, 4 at 2.82 and 2 at 2.93 Å) [cuboctahedron]", "Sb": "12 Pt (4 at 2.78, 4 at 2.82 and 4 at 2.96 Å) [cuboctahedron]"}, "shortest_distances_of_other_pairs_Å": {"Cr–Sb": 3.89, "Cr–Cr": 3.98, "Sb–Sb": 3.98}, "lowest_mixture_of_other_formulas": [{"formula": "Pt5Sb2", "space_group": "Cmcm", "share_of_atoms": 0.583, "formation_energy_eV_per_atom": -0.302, "structure_is_by_analogy": true}, {"formula": "CrPt5", "space_group": "Cmmm", "share_of_atoms": 0.25, "formation_energy_eV_per_atom": -0.239, "structure_is_from": "Alexandria"}, {"formula": "CrPt3", "space_group": "Pm-3m", "share_of_atoms": 0.167, "formation_energy_eV_per_atom": -0.334, "structure_is_from": "the Materials Project"}], "energy_above_that_mixture_meV_per_atom": 77}, "notes_on_the_results": {"notes": ["The formation energy is relative to antiferromagnetic bcc Cr, fcc Pt and rhombohedral Sb.", "The magnetic order is undecided, since the lowest states are too close to rank with confidence."]}, "run_times": {"relaxation_and_ground_state": ["The learned potential PET-OMat, first guess at the structure, which DFT may not use (12 atoms): 9 s on 4 vCPUs (AMD EPYC).", "Our DFT code, r²SCAN single point, 5 runs (12 atoms, spin-polarised): from 22 s (50 k-points) to 51 s (256 k-points, light settings) on 4 vCPUs (Intel Xeon), summing to 3.5 min.", "Our DFT code, r²SCAN single point, 9 runs (spin-polarised): from 9 s (24 atoms, 100 k-points, light settings) to 60 s (24 atoms, 128 k-points, light settings) on 16 vCPUs, summing to 4.6 min.", "Our DFT code, r²SCAN relaxation (12 atoms, 196 k-points, spin-polarised, 6 steps): 23 s on 16 vCPUs (Intel Xeon).", "Our DFT code, r²SCAN single point with band energies (24 atoms, 242 k-points, bands at 77 k-points, spin-polarised): 1.9 min on 16 vCPUs (Intel Xeon).", "Our DFT code, r²SCAN single point with density of states (24 atoms, 50 k-points, 400-point k-mesh for the density of states, spin-polarised): 42 s on 16 vCPUs (Intel Xeon).", "Our DFT code, r²SCAN+SOC single point with density of states (24 atoms, 50 k-points, 400-point k-mesh for the density of states): 2.8 min on 16 vCPUs (Intel Xeon).", "Together these used 3.0 vCPU-hours."]}}